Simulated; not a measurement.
{"formula": "HgSe", "space_group": "P3_221", "property": "Bader charges", "method": {"name": "r²SCAN+rVV10, with Bader's analysis of the density", "program": "our DFT code", "known_error": "In our tests on over 100 crystals, our DFT code's and VASP's mean charges of an element differed by 0.01 e in the median, and by about 0.3 e at most, in perchlorates, where our DFT code's match a calculation with all the electrons."}, "notes": ["A Bader charge is not an oxidation state: in a salt it's usually smaller, and in an alloy it also counts how the atoms share the space.", "Our own script averages the atoms' charges, and gives any maximum of the density on a bond between two like atoms of a non-metal or metalloid to those atoms.", "The values leave out spin–orbit coupling.", "The remaining notes are on the crystal's structure and ground state.", "Without spin–orbit coupling, a narrow gap in r²SCAN+rVV10 of a compound of Sb, Te, Hg or Tl can be too wide as well as too narrow."], "values": {"mean_charges_e": {"Hg": 0.42, "Se": -0.42}, "mean_basin_volumes_Å3": {"Hg": 24.8, "Se": 27.4}}, "structure": {"cell": {"a": 4.298, "c": 9.795}, "sites": [["Hg", "3a", 0.304, 0, "2/3"], ["Se", "3b", 0.4857, 0, "1/6"]], "relaxed_in": "r²SCAN+rVV10", "starting_structure": "a calculated one from the Materials Project"}, "ground_state": {"method": "r²SCAN+rVV10", "program": "our DFT code", "energy_above_hull_meV_per_atom": 0, "magnetic_order": "none"}, "run_times": {"this_property": ["Our DFT code, r²SCAN+rVV10 single point with Bader charges (6 atoms, 243 k-points): 13 s on 4 vCPUs (AMD EPYC)."]}}